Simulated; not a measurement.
{"formula": "K2BaBe2H8", "space_group": "R-3m", "property": "orbital make-up of the electronic states", "method": {"name": "r²SCAN, with Löwdin's projections of the states", "program": "our DFT code", "known_error": "In our tests on 61 crystals, our DFT code and VASP agreed within 0.05 eV on a centre and 1 point on a share nine times in ten, but another choice of orbitals often changes a share by 10 to 60% of itself, and typically moves a centre by 0.1 eV, or by 0.3 for an early metal's d and 0.7 for a metal's p."}, "notes": ["Our DFT code projects the states on free atoms' orbitals, made orthogonal by Löwdin's method, and our own script averages over energy, so counts and shares are approximate.", "A shell's centre is the mean energy of the middle 80% of its filled states, over all its element's atoms, and its marks are the means around their 10% and 90% points. Its count includes its share of the bonds, so a formally empty shell has one too.", "Energies are from the valence-band top, and states are counted down to −12 eV, or −17 for K 3p and Ba 5p. A shell may have gaps between its marks, so its centre is a mean and needn't be a level. Weight in a distant band can pull a mark far out, and the centre too.", "The shares of the highest filled and the lowest empty state are means over any states that are degenerate with them. Those within 0.3 eV can differ, since a flatter band nearby can outweigh that state.", "The rest of the states lies in shells that aren't named, such as most elements' outer s, or in no orbital, as between the atoms. At the lowest empty state it is so large that the named shells are a poor description. Most metals' empty p shells aren't projected on, so their neighbours' counts and shares take in part of that weight.", "The empty d shell of Ba is projected on for the shares, and not for the counts.", "The d shell of Ba is wide enough to take in part of the neighbours' states, so its weight in the filled states can be too high.", "These states are calculated without spin–orbit coupling, which would split Ba 5p.", "The remaining notes are on the crystal's structure and ground state.", "The gap in r²SCAN is typically 20 to 30% too narrow, by our tests."], "structure": {"cell": {"a": 5.239, "c": 21.865}, "sites": [["K", "6c", 0, 0, 0.2042], ["Ba", "3a", 0, 0, 0], ["Be", "6c", 0, 0, 0.4082], ["H", "6c", 0, 0, 0.3407], ["H", "18h", 0.1509, 0.8491, 0.5702]], "relaxed_in": "r²SCAN", "starting_structure": "a calculated one, made by putting other elements into a structure from the Materials Project or the Crystallography Open Database and relaxing it with the learned potential PET-OMat"}, "values": {"filled_shells": {"K 3p": {"electrons_per_atom": 6.0, "centre_eV": -12.27, "lower_mark_eV": -12.5, "upper_mark_eV": -12.1}, "Ba 5p": {"electrons_per_atom": 6.0, "centre_eV": -10.94, "lower_mark_eV": -11.0, "upper_mark_eV": -10.1}, "H 1s": {"electrons_per_atom": 1.2, "centre_eV": -1.28, "lower_mark_eV": -3.6, "upper_mark_eV": -0.3}}, "shares_within_0.3_eV_of_the_valence_band_top_percent": {"H 1s": 66, "Ba 5d": 4, "the rest": 30}, "shares_within_0.3_eV_of_the_conduction_band_bottom_percent": {"Ba 5d": 60, "H 1s": 5, "the rest": 36}, "shares_of_the_highest_filled_state_percent": {"H 1s": 71, "the rest": 29}, "shares_of_the_lowest_empty_state_percent": {"Ba 5d": 52, "H 1s": 3, "the rest": 45}}, "ground_state": {"method": "r²SCAN", "program": "our DFT code", "energy_above_hull_meV_per_atom": 13, "magnetic_order": "none"}, "notes_on_the_results": {"notes": ["The highest energy at which K 3p holds most of the states is −12.07 eV, and the next band begins 1.00 eV above that. The highest energy at which Ba 5p holds most of the states is −10.87 eV, and the next band begins 6.35 eV above that."]}, "run_times": {"this_property": ["Our DFT code, r²SCAN single point with density of states, 2 runs (13 atoms, 6×6×6 k-mesh, 13×13×13 k-mesh for the density of states): 9 to 11 s each on 16 vCPUs.", "Of these, the runs added for the analysis of the shells (methods run: r²SCAN) used 2.4 vCPU-minutes.", "Of these, the runs added for the analysis of the band edges (methods run: r²SCAN) used 2.9 vCPU-minutes.", "A calculation may also rest on runs that weren't added for it."]}}